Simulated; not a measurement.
{"formula": "HfTiAu6", "space_group": "C2/m", "property": "relaxed structure and formation energy", "method": {"name": "r²SCAN", "program": "our DFT code", "known_error": "On alloys and other crystals with few anions or none in our tests, it missed measured formation enthalpies by 0.05 eV per atom and volumes by 1.5% on average. Its competing phases and elements may have used any of our builds. Put on one zero, their energies agreed within 0.13 meV per atom in nine of ten, but about one magnetic run in fifty ended in another state."}, "notes": ["A learned potential took the relaxation's first steps, and DFT finished it. No distortion of lower symmetry was looked for, except any that an order of spins or orbitals brings, so the crystal may be unstable against one.", "The values with spin–orbit coupling rest on a further run, with no atom moved and the spins started along c. All the others leave it out. In our tests on six compounds, our DFT code and VASP differed by 0.01 eV per atom on average in the coupling's effect on the formation energy.", "The hull is built from a list of measured and predicted phases of these elements, in the same method. Most of those were relaxed by a learned potential and then loosely by DFT, which in a few left the potential's cell as it was.", "In our tests the cohesive energies of 22 transition metals missed by 0.4 eV per atom on average, and a compound carries its elements' errors in proportion.", "The states at the Fermi level are averaged over about 0.1 eV.", "A label such as Au1 counts that element's sites, in the structure's order.", "The formation energy is relative to hcp Hf, ω-Ti (lower in r²SCAN than its usual form) and fcc Au.", "Our list of phases has no other structure of this formula, so none was compared.", "r²SCAN can give a metal moments that are too large, or that the real one lacks, and can choose the wrong order."], "structure": {"cell": {"a": 8.865, "b": 4.255, "c": 8.483, "beta": 118.67}, "sites": [["Hf", "2a", 0, 0, 0], ["Ti", "2c", 0, 0, 0.5], ["Au", "4i", 0.2485, 0, 0.8708], ["Au", "4i", 0.2511, 0, 0.3785], ["Au", "4i", 0.4989, 0, 0.2509]], "relaxed_in": "r²SCAN", "before_relaxation": {"source": "a calculated one from the Alexandria database", "space_group": "C2/m", "cell": {"a": 8.842, "b": 4.309, "c": 8.645, "beta": 119.2}, "sites": [["Hf", "2a", 0, 0, 0], ["Ti", "2c", 0, 0, 0.5], ["Au", "4i", 0.2484, 0, 0.8699], ["Au", "4i", 0.2511, 0, 0.3789], ["Au", "4i", 0.4981, 0, 0.2502]]}}, "values": {"formation_energy_eV_per_atom": -0.377, "energy_above_hull_meV_per_atom": 78, "cohesive_energy_eV_per_atom": 4.32, "band_gap_eV": 0.0, "states_at_fermi_level_per_eV_per_atom": 0.44, "unenhanced_sommerfeld_coefficient_mJ_per_K2_per_mol_of_atoms": 1.04, "density_g_per_cm3": 16.66, "volume_Å3_per_atom": 17.55, "magnetic_order": "antiferromagnetic", "kind_of_order_is_decided_in_this_method": true, "net_moment_μB_per_formula_unit": 0.0, "formation_energy_with_spin_orbit_eV_per_atom": -0.404, "band_gap_with_spin_orbit_eV": 0.0, "states_at_fermi_level_with_spin_orbit_per_eV_per_atom": 0.46, "dimensions_of_bonding": 3, "is_polar": false, "nearest_neighbours_Å": {"Au–Au": 2.85, "Ti–Au": 2.85, "Hf–Au": 2.89}, "neighbours": {"Hf": "12 Au (6 at 2.89, 2 at 2.90 and 4 at 3.01 Å) [cuboctahedron]", "Ti": "12 Au at 2.85 to 3.00 Å [cuboctahedron]", "Au1": "1 Ti at 2.85 Å, 8 Au at 2.87 to 3.05 Å and 3 Hf at 2.89 Å [cuboctahedron]", "Au2": "8 Au at 2.85 to 3.00 Å, 3 Ti (1 at 2.87 and 2 at 2.88 Å) and 1 Hf at 2.90 Å [cuboctahedron]", "Au3": "8 Au at 2.85 to 2.91 Å, 2 Ti at 3.00 Å and 2 Hf at 3.01 Å [cuboctahedron]"}, "lowest_mixture_of_other_formulas": [{"formula": "HfAu4", "space_group": "Pnma", "share_of_atoms": 0.625, "formation_energy_eV_per_atom": -0.433, "structure_is_by_analogy": true}, {"formula": "TiAu2", "space_group": "Cmcm", "share_of_atoms": 0.375, "formation_energy_eV_per_atom": -0.489, "structure_is_from": "our own calculations"}], "energy_above_that_mixture_meV_per_atom": 78}, "run_times": {"relaxation_and_ground_state": ["The learned potential PET-MAD, first guess at the structure, which DFT may not use (8 atoms): 11 s on 4 vCPUs (Intel Xeon).", "Our DFT code, r²SCAN single point, 5 runs (8 atoms): from 19 s (240 k-points, light settings) to 29 s (240 k-points, spin-polarised, light settings) on 4 vCPUs (Intel Xeon), summing to 2.1 min.", "Our DFT code, r²SCAN single point, 7 runs (spin-polarised): from 9 s (16 atoms, 120 k-points, light settings) to 75 s (16 atoms, 384 k-points) on 16 vCPUs, summing to 3.6 min.", "Our DFT code, r²SCAN relaxation (8 atoms, 324 k-points, spin-polarised, 5 steps): 43 s on 16 vCPUs (Intel Xeon).", "Our DFT code, r²SCAN single point with band energies (16 atoms, 384 k-points, bands at 239 k-points, spin-polarised): 79 s on 16 vCPUs (AMD EPYC).", "Our DFT code, r²SCAN single point with density of states (16 atoms, 80 k-points, 640-point k-mesh for the density of states, spin-polarised): 82 s on 16 vCPUs (AMD EPYC).", "Our DFT code, r²SCAN+SOC single point with density of states (16 atoms, 80 k-points, 640-point k-mesh for the density of states): 89 s on 16 vCPUs (AMD EPYC).", "Together these used 2.4 vCPU-hours."]}}